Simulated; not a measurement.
{"formula": "KNdS2", "space_group": "R-3m", "property": "point defect", "of": {"defect": "K on Nd's site"}, "method": {"name": "DD-RSH-CAM supercell at one k-point, with the atoms held where r²SCAN+rVV10 left them after a search in PBEsol, and corrected for its size", "program": "VASP 6.6.1, with our DFT code for the band gap and the permittivities, and pydefect 0.10.1 for the correction"}, "notes": ["Charges from +2 to −2 were calculated, in a supercell of 48 atoms whose images lie 11.3 Å apart. There, at one mean-value k-point, away from Γ, VASP relaxed 15 defect structures with PBEsol, and then, with r²SCAN+rVV10, the best at each charge that the defect held. A relaxation stops, often at its first step in the second functional, once it is predicted to gain under 4 meV more in the first or 8 meV in the second, and that gain is counted. One that runs out of steps may have up to 50 meV left. The size correction (after Kumagai and Oba) uses a static permittivity of 7.2 to 14.5 by axis.", "This K has no valence electron left to give once the defect's charge is −2, so at 0 the further holes are on the host's atoms. Only the nearest neighbours are listed, so longer bonds may be left out.", "The remaining notes are on the crystal's structure and ground state.", "Nd is calculated as trivalent, with its 4f electrons held in the core, so their moment and levels are left out. Its PAW file is pslibrary's, regenerated with an added f projector that was set by agreement with VASP.", "The gap in r²SCAN+rVV10 is usually too narrow, but the 4f levels that are left out, above all Pr's and Tb's, can really lie inside a wide gap, and make the real one narrower still."], "caution": "Some of these results are doubtful; see the notes after them.", "values": {"host_band_gap_eV": 3.87, "stable_charges": [0, -2], "transition_levels": [{"charges": "0/-2", "above_valence_band_eV": 1.15, "below_conduction_band_eV": 2.71}]}, "structure": {"cell": {"a": 4.17, "c": 21.857}, "sites": [["K", "3a", 0, 0, 0], ["Nd", "3b", 0, 0, 0.5], ["S", "6c", 0, 0, 0.237]], "relaxed_in": "r²SCAN+rVV10", "starting_structure": "a measured one from the Crystallography Open Database"}, "ground_state": {"method": "r²SCAN+rVV10", "program": "our DFT code", "energy_above_hull_meV_per_atom": 0, "magnetic_order_without_4f_moments": "none"}, "notes_on_the_results": {"notes": ["VASP then ran DD-RSH-CAM on four of the defect's structures and on the perfect cell, with the atoms held. Those are the states that were stable in r²SCAN or might become so, and the hybrid hasn't tested any other charge. The valence-band top is the perfect cell's highest level, moved by r²SCAN's step from its k-point to the true top, and the gap of 3.9 eV is DD-RSH-CAM's by our DFT code. The 4f electrons of Nd are held in the core, so any band edge, level or trapping that they would bring is left out. DD-RSH-CAM's share of exact exchange falls from 100% at short range to 22% at long range, which is the inverse of the crystal's electronic permittivity, and is half way between at 0.4 Å.", "As the Fermi level rises through the gap, the defect's charge goes from 0 to −2. (0/−2) lies 1.15 eV above the valence-band top and 2.71 eV below the conduction-band bottom. It takes more than one electron at once (negative U), and there the charge −1 lies 0.16 eV higher. No positive state was found to be stable in the gap.", "Counting from the valence-band top, the study from r²SCAN+rVV10's energies, in HSE06's gap of 3.1 eV, has (0/−1) not settled; (−1/−2) at 0.97 eV. That puts (−1/−2) 2.16 eV below HSE06's conduction-band bottom. That study's energy at a charge of −1 isn't plain r²SCAN's, whose self-interaction tends to spread a carrier. The trapped hole's energy is taken from its orbital, as calculated in the same structure without that carrier.", "At a charge of −2, it has 6 S at 3.08 Å, where Nd had 6 S at 2.86 Å. At a charge of 0, it has 6 S at 2.84 to 3.11 Å, where Nd had 6 S at 2.86 Å, and lies 0.5 Å off the site, and 2 S atoms have moved 0.9 Å off their sites, and two S have formed a bond of 2.16 Å.", "With self-interaction taken out, the study in r²SCAN traps a hole 0.97 eV from the valence-band top, at a charge of −1. Methods can differ by half an eV or more on such a carrier, even on one structure.", "The remaining notes are on the crystal's structure and ground state.", "Learned potentials relaxed some other structures of this formula and put them higher, and DFT didn't calculate them, so one may still be lower."], "on_the_method": {"known_error": "This sort of defect wasn't checked systematically, but donors' levels deeper than 0.1 eV were 0.4 eV from measured ones on average, and anion vacancies' 0.2 eV."}}, "run_times": {"this_property": ["Our DFT code, r²SCAN DFPT permittivity and Born charges with their ground state (4 atoms, 108 k-points, 144-point k-mesh for the field's response in a reduced basis, 400-point k-mesh for the sum of the electric susceptibility): 47 s on 4 vCPUs (AMD EPYC).", "Our DFT code, RPA@r²SCAN dielectric matrix at one q-point with its ground state (4 atoms, 4 k-points, 985 empty bands, 150 eV screening cutoff): 8 s on 16 vCPUs (Intel Xeon).", "Our DFT code, DD-RSH-CAM single point (4 atoms, 108 k-points): 18 s on 16 vCPUs (Intel Xeon).", "Our DFT code, r²SCAN single point, 2 runs (4 atoms): 9 s (108 k-points) and 13 s (392 k-points) on 4 vCPUs (Intel Xeon).", "Our DFT code, r²SCAN single point with band energies, 3 runs (4 atoms): from 6 s (108 k-points, bands at 8 k-points) to 12 s (196 k-points, bands at 4 k-points) on 4 vCPUs (Intel Xeon), summing to 28 s.", "Our DFT code, HSE06 single point (4 atoms, 108 k-points): 22 s on 16 vCPUs (Intel Xeon).", "Our DFT code, r²SCAN DFPT Γ-point phonons, permittivity and Born charges with their ground state (4 atoms, 108 k-points, 144-point k-mesh for the field's response in a reduced basis, 400-point k-mesh for the sum of the electric susceptibility): 4.4 min on 4 vCPUs (Intel Xeon).", "pydefect, finite-size charge corrections, 22 runs: 2 to 5 s each on 4 vCPUs, summing to 60 s.", "Its runs, timed or not, include those on the perfect crystal, and the semilocal search for the defect's structures."]}}